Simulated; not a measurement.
{"formula": "NiCu3", "space_group": "Pnma", "property": "optical response and colour of a metal", "method": {"name": "r²SCAN", "program": "dft", "known_error": "In our tests on 21 metals, its reflectance near 633 nm missed the measured one by 4 percentage points in the median, but by 19 to 28 in copper, TiN and AuAl₂, and in an earlier test by 38 in VN."}, "notes": ["The spectrum is that of independent particles, without local fields or spin–orbit coupling. The free electrons' damping isn't calculated, but taken as 0.1 eV. The transitions between bands are smeared by 0.1 eV, and their lifetimes, which would smooth peaks and dips, are left out.", "A reflectance is a flat surface's at normal incidence, and the colour is that of its mirror reflection in daylight. They and ε are means over polarisations. The film is free-standing and has that mean ε, and the sunlight is AM1.5G. The sphere is far smaller than the wavelength, and a value for a range is a mean over photon energy.", "r²SCAN puts the filled d bands of Cu too high, so any transitions from them begin too low, in a true metal by some tenths of an eV.", "The lowest plasmon is taken as the first energy at which ε₁ rises through zero with an ε₂ under 2, or under 5 if that zero is sharp."], "values": {"unscreened_plasma_energy_of_free_electrons_eV": 5.38, "least_unscreened_plasma_energy_over_polarisations_eV": 5.23, "polarisation_of_plasmon_and_onset": "none, as they are those of the mean ε", "lowest_plasmon_eV": null, "interband_onset_eV": null, "reflectance_percent": {"450 nm": 61, "550 nm": 66, "633 nm": 68, "650 nm": 68}, "permittivity_at_633_nm": {"ε1": -13, "ε2": 20}, "interband_ε2": {"0.5 eV": 46, "0.75 eV": 40, "1 eV": 35, "1.25 eV": 35, "1.5 eV": 29, "2 eV": 19, "3 eV": 9.6, "5 eV": 5.0}, "plasmonic_quality_−ε1/ε2_at_633_nm": 0.63, "colour_CIELAB": {"L*": 85, "a*": 0, "b*": 4, "C*": 4}, "sunlight_absorbed_by_an_opaque_piece_percent": 31, "daylight_through_a_10_nm_film_percent": 24, "width_of_hyperbolic_range_eV": 0.0, "absorption_of_a_small_sphere_in_water_um2_per_um3": {"400 to 700 nm": 18, "700 to 1350 nm": 4.0}, "mean_interband_ε2_from_800_to_2500_nm": 36}, "structure": {"cell": {"a": 4.328, "b": 8.221, "c": 5.009}, "sites": [["Ni", "4c", 0.0822, 0.25, 0.128], ["Cu", "4c", 0.0824, 0.25, 0.6242], ["Cu", "8d", 0.2477, 0.5006, 0.875]], "relaxed_in": "r²SCAN", "starting_structure": "a calculated one from the Alexandria database"}, "ground_state": {"method": "r²SCAN", "program": "dft", "energy_above_hull_meV_per_atom": 29, "magnetic_order": "none"}, "notes_on_the_results": {"notes": ["The free electrons' plasma energy is 5.38 eV (5.5 along a, 5.2 along b and 5.4 along c). The mean ε₁ first rises through zero at 4.80 eV, but with an ε₂ of 4.2 that is too damped to count as a plasmon. With such a loss a zero counts only if its width is under a fifth of its energy, and this one's width is 1.19 eV. The mean ε has no plasmon up to 24 eV.", "Up to 8 eV, the mean ε₂ of the transitions between bands has a local peak of 8.8 at 5.3 eV. It is already over 1 at 0.3 eV, the lowest energy that is looked at, so no onset is given.", "Between 0.5 and 5 eV, a small sphere of it in water absorbs with its most prominent peak at 4.48 eV, where its cross-section for each volume is 86 μm² per μm³ and ε is −1.8 + 4.9i for the polarisation that absorbs most. The sphere's plasmon needs ε₁ near −3.5 and a small ε₂.", "From 4.71 eV to 4.85 eV, ε₁ is negative for one polarisation and positive for another, and that is the widest of several such stretches. But to count as hyperbolic it has to be larger in size than ε₂ in both, and no such range is 0.05 eV wide. Within that stretch it comes nearest at 4.77 eV, where ε is −0.56 + 4.4i along a, 0.52 + 4.0i along b and −0.53 + 4.4i along c."]}, "run_times": {"this_property": ["r²SCAN single point with independent-particle optics (16 atoms, 336 k-points, 168-point k-mesh for the optics, 231 bands, k·p interpolation between the k-points): 5.4 min on 4 vCPUs (Intel Xeon)."]}}